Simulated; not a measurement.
{"formula": "Ca2IrCuAl4", "space_group": "Amm2", "property": "Mössbauer parameters", "of": {"nucleus": "193Ir"}, "method": {"name": "r²SCAN", "program": "dft", "known_error": "These runs use's own PAW data, which differ from the ground state's."}, "notes": ["Spin–orbit coupling is left out, which can move the gradients at and beside Ir. In our tests it moved some heavy elements' by next to nothing, and Bi's in Bi₂Se₃ by over half."], "values": {"sites": {"Ir": {"isomer_shift_mm_per_s": 1.12, "quadrupole_splitting_mm_per_s": 2.6, "Vzz_1e21_V_per_m2": 16.7, "asymmetry": 0.22, "Vzz_axis": "along c"}}}, "structure": {"cell": {"a": 7.151, "b": 4.128, "c": 10.572}, "sites": [["Ca", "2a", 0, 0, 0], ["Ca", "2b", 0.5, 0, 0.1105], ["Ir", "2a", 0, 0, 0.2737], ["Cu", "2b", 0.5, 0, 0.8357], ["Al", "4c", 0.1923, 0, 0.724], ["Al", "4c", 0.3097, 0, 0.3891]], "relaxed_in": "r²SCAN", "starting_structure": "a calculated one from the Open Quantum Materials Database"}, "ground_state": {"method": "r²SCAN", "program": "dft", "energy_above_hull_meV_per_atom": 17, "magnetic_order": "none"}, "notes_on_the_results": {"notes": ["The parameters are for atoms at rest. Velocities are for the γ ray of 73 keV. The splitting has the sign of eQVzz, for the ground level's tabulated quadrupole moment Q of +751 mb (Stone, IAEA, INDC(NDS)-0833, 2021).", "By Löwdin's projections in the DFT code, Ir's d orbitals hold 8.29 electrons, and dxy + dx²−y² − (dxz + dyz)/2 − dz² is −0.11, with z along the axis of Vzz. These counts move charge from anions to cations, so they compare only between sites with like neighbours, and to about 0.03 electron. A positive imbalance makes Vzz more positive, but uneven p orbitals, which aren't counted, often outweigh it.", "The isomer shift is against Ir metal, from the density at the nucleus by a straight line that is fitted to the measured shifts of 7 sites. So few sites make the known error itself unsure, and five of them are complex ions, which we calculated in salts of our own choice."]}, "run_times": {"this_property": ["r²SCAN single point with electric field gradients (8 atoms, 2,700 k-points): 2.0 min on 4 vCPUs (Intel Xeon).", "r²SCAN single point with electric field gradients on a coarser k-mesh as a check (8 atoms, 1,344 k-points): 56 s on 4 vCPUs (Intel Xeon).", "r²SCAN single point (8 atoms, 576 k-points): 29 s on 4 vCPUs (AMD EPYC).", "Together these used 14 vCPU-minutes."]}}